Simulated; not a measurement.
{"formula": "MgAu6Zn6", "space_group": "P6/mmm", "property": "electric field gradients and quadrupole couplings", "method": {"name": "r²SCAN", "program": "dft", "known_error": "These runs use's own PAW data, which differ from the ground state's."}, "notes": ["The gradients are for atoms at rest. Vzz is the tensor's principal value of largest size. A coupling is the size of eQVzz/h, for the isotope's tabulated quadrupole moment Q (Stone, IAEA, INDC(NDS)-0833, 2021). A site's number counts its element's sites in the structure's order.", "Spin–orbit coupling is left out, which can move the gradients at and beside Au. In our tests it moved some heavy elements' by next to nothing, and Bi's in Bi₂Se₃ by over half."], "caution": "Some of these results are doubtful; see the notes after them.", "values": {"sites": {"Mg": {"Vzz_1e21_V_per_m2": 0.34, "asymmetry": 0.0, "isotope": "25Mg", "quadrupole_coupling_size_MHz": 1.64, "highest_NQR_line_MHz": 0.493}, "Au1": {"Vzz_1e21_V_per_m2": -7.75, "asymmetry": 0.0, "Vzz_axis": "along c", "isotope": "197Au", "quadrupole_coupling_size_MHz": 102, "highest_NQR_line_MHz": 51.2}, "Au2": {"Vzz_1e21_V_per_m2": -8.04, "asymmetry": 0.0, "Vzz_axis": "along c", "isotope": "197Au", "quadrupole_coupling_size_MHz": 106, "highest_NQR_line_MHz": 53.1}, "Au3": {"Vzz_1e21_V_per_m2": 7.27, "asymmetry": 0.0, "Vzz_axis": "along c (along its bonds to Au and Mg)", "isotope": "197Au", "quadrupole_coupling_size_MHz": 96.2, "highest_NQR_line_MHz": 48.1}, "Zn": {"Vzz_1e21_V_per_m2": 2.5, "asymmetry": 0.05, "isotope": "67Zn", "quadrupole_coupling_size_MHz": 7.38, "highest_NQR_line_MHz": 2.21}}}, "structure": {"cell": {"a": 5.242, "c": 8.875}, "sites": [["Mg", "1a", 0, 0, 0], ["Au", "2c", "1/3", "2/3", 0], ["Au", "2d", "1/3", "2/3", 0.5], ["Au", "2e", 0, 0, 0.3328], ["Zn", "6i", 0.5, 0, 0.2485]], "relaxed_in": "r²SCAN", "starting_structure": "a calculated one from the Alexandria database"}, "ground_state": {"method": "r²SCAN", "program": "dft", "energy_above_hull_meV_per_atom": 27, "magnetic_order": "none"}, "notes_on_the_results": {"notes": ["At Au3, a coarser mesh of k-points changes the gradient by 12%.", "By Löwdin's projections in the DFT code, Au1's d orbitals hold 9.79 electrons, and dxy + dx²−y² − (dxz + dyz)/2 − dz² is +0.04, with z along the axis of Vzz; Au2's d orbitals hold 9.80 electrons, and dxy + dx²−y² − (dxz + dyz)/2 − dz² is +0.04, with z along the axis of Vzz; Au3's d orbitals hold 9.81 electrons, and dxy + dx²−y² − (dxz + dyz)/2 − dz² is −0.02, with z along the axis of Vzz. These counts move charge from anions to cations, so they compare only between sites with like neighbours, and to about 0.03 electron. A positive imbalance makes Vzz more positive, but uneven p orbitals, which aren't counted, often outweigh it.", "The gradient at Au1, Au2 and Au3 is less sure than the known error says. Those of linear gold(I) were 11 to 38% too small, and those of square-planar gold(III) up to 1.9 mm/s off, most of all where the measured one is near zero.", "At Mg and Zn, a coarser mesh of k-points may change the gradient by up to a quarter, or by 0.04 × 10²¹ V/m² where it is small."]}, "run_times": {"this_property": ["r²SCAN single point with electric field gradients (13 atoms, 1,008 k-points): 76 s on 4 vCPUs (Intel Xeon).", "r²SCAN single point with electric field gradients on a coarser k-mesh as a check (13 atoms, 600 k-points): 39 s on 4 vCPUs (Intel Xeon).", "r²SCAN single point (13 atoms, 600 k-points): 57 s on 4 vCPUs (Intel Xeon).", "Together these used 11 vCPU-minutes."]}}